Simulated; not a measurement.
{"formula": "Ta4AuGaC2", "space_group": "P-6m2", "property": "optical response and colour of a metal", "method": {"name": "r²SCAN", "program": "dft", "known_error": "In our tests on 21 metals, its reflectance near 633 nm missed the measured one by 4 percentage points in the median, but by 19 to 28 in copper, TiN and AuAl₂, and in an earlier test by 38 in VN."}, "notes": ["The spectrum is that of independent particles, without local fields or spin–orbit coupling. The free electrons' damping isn't calculated, but taken as 0.1 eV. The transitions between bands are smeared by 0.1 eV, and their lifetimes, which would smooth peaks and dips, are left out.", "A reflectance is a flat surface's at normal incidence, and the colour is that of its mirror reflection in daylight. They and ε are means over polarisations. The film is free-standing and has that mean ε, and the sunlight is AM1.5G. The sphere is far smaller than the wavelength, and a value for a range is a mean over photon energy. The dip is the lowest clear local minimum from 390 to 750 nm, and its place is only rough.", "The lowest plasmon is taken as the first energy at which ε₁ rises through zero with an ε₂ under 2, or under 5 if that zero is sharp. The strongest peak of energy loss can lie far higher. Over 8 eV ε₁ often grazes zero, so the plasmon can be many eV wide, and another zero could have counted. Its energy hasn't been tested against measurement."], "structure": {"cell": {"a": 3.135, "c": 13.602}, "sites": [["Ta", "2g", 0, 0, 0.3416], ["Ta", "2h", "1/3", "2/3", 0.1647], ["Au", "1a", 0, 0, 0], ["Ga", "1d", "1/3", "2/3", 0.5], ["C", "2i", "2/3", "1/3", 0.2517]], "relaxed_in": "r²SCAN", "starting_structure": "a calculated one from the Open Quantum Materials Database"}, "values": {"unscreened_plasma_energy_of_free_electrons_eV": 3.88, "least_unscreened_plasma_energy_over_polarisations_eV": 1.84, "polarisation_of_plasmon_and_onset": "across c", "lowest_plasmon_eV": 19.83, "interband_onset_eV": null, "reflectance_percent": {"450 nm": 47, "550 nm": 54, "633 nm": 55, "650 nm": 56}, "permittivity_at_633_nm": {"ε1": -0.28, "ε2": 22}, "dip_in_reflectance": {"wavelength_nm": 420, "reflectance_percent": 44}, "interband_ε2": {"0.5 eV": 32, "0.75 eV": 41, "1 eV": 44, "1.25 eV": 35, "1.5 eV": 28, "2 eV": 21, "3 eV": 16, "5 eV": 8.8}, "plasmonic_quality_−ε1/ε2_at_633_nm": 0.01, "colour_CIELAB": {"L*": 78, "a*": -1, "b*": 7, "C*": 7}, "sunlight_absorbed_by_an_opaque_piece_percent": 43, "daylight_through_a_10_nm_film_percent": 23, "width_of_hyperbolic_range_eV": 0.19, "absorption_of_a_small_sphere_in_water_um2_per_um3": {"400 to 700 nm": 13, "700 to 1350 nm": 4.3}, "mean_interband_ε2_from_800_to_2500_nm": 37}, "ground_state": {"method": "r²SCAN", "program": "dft", "energy_above_hull_meV_per_atom": 37, "magnetic_order": "none"}, "notes_on_the_results": {"notes": ["The free electrons' plasma energy is 3.88 eV (4.6 across c and 1.8 along c). The plasmon is given for light polarised across c, where the crystal conducts best. That polarisation's ε₁ first rises through zero at 0.68 eV, but with an ε₂ of 28 that is too damped to count as a plasmon. The lowest zero that is sharp, or has little loss, is the plasmon at 19.83 eV.", "Up to 8 eV, the mean ε₂ of the transitions between bands has local peaks of 48 at 0.9 eV, 20 at 3.2 eV and 11 at 5.7 eV. For light polarised across c, the ε₂ of the transitions between bands is already over 1 at 0.3 eV, the lowest energy that is looked at, so no onset is given. A clear window, in which it stays under 1 just above the plasmon, is looked for only where the plasmon lies under 5 eV.", "At 633 nm, by axis, ε is −1.2 + 23i across c and 1.6 + 19i along c. Depending on the polarisation, it reflects 57% across c and 51% along c, a contrast of 6 points.", "The absorption of a small sphere of it in water has no strong, clear peak between 0.5 and 5 eV, but rises to 47 μm² per μm³ by 5 eV. The sphere's plasmon needs ε₁ near −3.5 and a small ε₂.", "From 0.3 eV, the lowest energy that is looked at, to 0.49 eV the crystal is hyperbolic: ε₁ is negative for one polarisation and positive for another, and in both larger in size than ε₂. The loss matters least at 0.38 eV, where ε is −88 + 55i across c and 58 + 42i along c. Its upper end is set by the negative ε₁, and just beyond it ε is −36 + 37i across c."]}, "run_times": {"this_property": ["r²SCAN single point with independent-particle optics (8 atoms, 784 k-points, 104 bands, k·p interpolation between the k-points): 84 s on 4 vCPUs (AMD EPYC)."]}}